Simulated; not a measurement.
{"formula": "Mn11Ta4O21", "space_group": "P-3c1", "property": "magnetic ground state among collinear orders", "method": {"name": "r²SCAN+U (U = 1.7 eV on Mn)", "program": "dft", "known_error": "On oxides and halides with a U in our tests, it told rightly whether a magnet has a net moment or is an antiferromagnet in 158 of 184, missed measured ordered moments by 0.3 μB on average, and gave an order to 10 of 11 that really have none. Its competing phases and elements may have used any of our builds. Put on one zero, their energies agreed within 0.13 meV per atom in nine of ten, but about one magnetic run in fifty ended in another state."}, "notes": ["The moments are spins alone, and a site's is that within a sphere whose radius is about 0.4 of its atom's shortest bond.", "A label such as Mn1 counts that element's sites, in the structure's order.", "The values with spin–orbit coupling rest on a further run, with no atom moved and the spins started along c. All the others leave it out.", "In our tests on oxides of divalent Mn or Ni, the gap in r²SCAN with a U was mostly too narrow, by up to 1.8 eV."], "caution": "Some of these results are doubtful; see the notes after them.", "values": {"magnetic_order": "antiferromagnetic", "kind_of_order_is_decided_in_this_method": true, "net_moment_μB_per_formula_unit": 0.0, "site_moments_μB": {"Mn1": [4.21, -4.21], "Mn2": [4.08, -4.08], "Mn3": [4.11, -4.11], "Mn4": [4.16, -4.16], "Mn5": [4.18, -4.18], "Mn6": [4.18, -4.18], "Ta1": [0.04, -0.04]}, "with_spin_orbit": {"sizes_of_spin_moments_μB": {"Mn": {"from": 4.08, "to": 4.21}}}, "without_it_on_the_same_k_points": {"sizes_of_spin_moments_μB": {"Mn": {"from": 4.08, "to": 4.21}}}, "list_of_orders": [{"order": "the ground state's order (spins opposed in none of the Mn1–Mn2 pairs at 3.00 Å, all of the Mn4–Mn5 pairs at 3.12 Å, all of the Mn1–Mn3 pairs at 3.19 Å, none of the Mn4–Mn6 pairs at 3.21 Å and all of the Mn2–Mn3 pairs at 4.83 Å)", "energy_meV_per_magnetic_atom": -37}, {"order": "spins opposed in none of the Mn1–Mn2 pairs at 3.00 Å, none of the Mn4–Mn5 pairs at 3.12 Å, all of the Mn1–Mn3 pairs at 3.19 Å, all of the Mn4–Mn6 pairs at 3.21 Å and all of the Mn2–Mn3 pairs at 4.83 Å", "energy_meV_per_magnetic_atom": -36}, {"order": "spins opposed in none of the Mn1–Mn2 pairs at 3.00 Å, half of the Mn4–Mn5 pairs at 3.12 Å, all of the Mn1–Mn3 pairs at 3.19 Å, none of the Mn4–Mn6 pairs at 3.21 Å and all of the Mn2–Mn3 pairs at 4.83 Å", "energy_meV_per_magnetic_atom": -35}, {"order": "parallel spins", "energy_meV_per_magnetic_atom": 0}]}, "structure": {"cell": {"a": 5.374, "c": 33.974}, "sites": [["Mn", "2b", 0, 0, 0], ["Mn", "4c", 0, 0, 0.088], ["Mn", "4d", "1/3", "2/3", 0.0201], ["Mn", "4d", "1/3", "2/3", 0.1348], ["Mn", "4d", "1/3", "2/3", 0.2264], ["Mn", "4d", "1/3", "2/3", 0.3427], ["Ta", "4c", 0, 0, 0.2051], ["Ta", "4d", "1/3", "2/3", 0.429], ["O", "6f", 0.2771, 0, 0.25], ["O", "12g", 0.0314, 0.3335, 0.6809], ["O", "12g", 0.0356, 0.3802, 0.3932], ["O", "12g", 0.0461, 0.351, 0.9634]], "relaxed_in": "r²SCAN+U (U = 1.7 eV on Mn)", "starting_structure": "a calculated one from the Materials Project"}, "ground_state": {"method": "r²SCAN+U", "program": "dft", "energy_above_hull_meV_per_atom": 12}, "notes_on_the_results": {"notes": ["By their coarse meshes of k-points, the list's energies can be several meV off.", "Spins are parallel out to 2.99 Å, and opposed in all of the Mn4–Mn5 pairs at 3.11 Å and in all of the Mn1–Mn3 pairs at 3.18 Å. The pairs that O bridges at over 140° are Mn–O–Mn at 4.81 Å (147°), all opposed.", "This is the lowest state found from 88 collinear starts. The list's distances and energies, per Mn, are from rougher runs with fewer k-points, on the structure relaxed from parallel spins. With the two compared states relaxed and with the full k-points, this state lies 39 meV per Mn below parallel spins. The list leaves out further states, from −35 up."]}}